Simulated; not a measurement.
{"formula": "TeO2", "space_group": "P4_12_12", "property": "the electronic and static permittivities, Born charges and optical vibrations at Γ", "method": {"name": "the dielectric response, starting from the crystal as relaxed in r²SCAN0", "program": "our DFT code", "run_in": "r²SCAN0", "by_quantity": ["birefringence: r²SCAN0, of the electrons alone, at long wavelengths; in size", "refractive index: r²SCAN0, of the electrons alone, at long wavelengths"], "in_general": "Perturbation theory gives the electronic permittivity and, except in most magnets, the Born charges. Where it can't take the ground state's functional, another stands in. Harmonic vibrations give the ions' part. Against measurements, r²SCAN's electronic permittivity was typically 5% off (HSE06's 2%), at worst 31% high or 66% low, and the top frequency 3%. Across 120 crystals, r²SCAN's static permittivity was typically 4% off below 20, and 21% above. Our DFT code gives the electrons' response and force constants. A repeat uses VASP. Our own scripts take slopes where runs give only forces or Berry phases, impose symmetry and sum rules, find the modes, and apply Gonze and Lee's formulas.", "caveats": ["Our DFT code calculated the response to a field and the vibrations at Γ by perturbation theory in r²SCAN0, for the relaxed crystal. The force constants come from a coarser k-mesh than usual, and are corrected by the change that r²SCAN shows between the two. The field's k-mesh was a little too coarse. So the response is corrected by two thirds of the change that r²SCAN shows from that mesh to a converged one, since HSE06's electronic permittivity changed by about that share in our tests."]}, "values": {"electronic_permittivity": 4.37, "static_permittivity": 18.3, "refractive_index": 2.09, "birefringence": 0.117, "lowest_optical_vibration_at_Γ_in_cm⁻¹": 57, "highest_vibration_at_Γ_without_the_longitudinal_shift_in_cm⁻¹": 844, "highest_vibration_at_Γ_with_the_longitudinal_shift_in_cm⁻¹": 865}, "structure": {"cell": {"a": 4.798, "c": 7.731}, "sites": [["Te", "4a", 0.0324, 0.0324, 0], ["O", "8b", 0.1397, 0.2658, 0.18]], "relaxed_in": "r²SCAN0", "starting_structure": "a measured one from the Crystallography Open Database"}, "notes_on_the_results": {"notes": ["Our DFT code calculated the response to a field and the vibrations at Γ by perturbation theory in r²SCAN0, for the relaxed crystal. The force constants come from a coarser k-mesh than usual, and are corrected by the change that r²SCAN shows between the two. The field's k-mesh was a little too coarse. So the response is corrected by two thirds of the change that r²SCAN shows from that mesh to a converged one, since HSE06's electronic permittivity changed by about that share in our tests. Uncorrected, its mean is 4.34.", "Electronic permittivity ε∞, with the ions held: 4.20 in the plane of a and b and 4.70 along c, with a mean of 4.37. Well below the gap and above the vibrations, the mean gives a refractive index of 2.090, and the birefringence is 0.117, with the higher index for a field along c.", "Born charges in e, as means over directions: Te +4.77 (principal values +3.07, +4.57 and +6.67), O −2.39 (principal values −4.39, −1.61 and −1.16).", "Static permittivity, with the ions free and the cell held: 17.0 in the plane of a and b and 20.9 along c, with a mean of 18.3. Of the 13.9 that the ions add to the mean, 3.44 comes from the vibration at 181 cm⁻¹ (kinetic energy 63% Te and 37% O), 3.18 from that at 80 cm⁻¹ (77% Te and 23% O) and 1.96 from that at 312 cm⁻¹ (89% O and 11% Te). The polar vibrations' mean frequency, weighted by what each adds and taken over inverse squares, is 140 cm⁻¹.", "Optical vibrations at Γ, without the longitudinal shift, run from 57 to 844 cm⁻¹, and number 33. The lowest one's kinetic energy is 54% Te and 46% O, and the highest one's 95% O. With the field that a long polar wave brings, the highest frequency in any direction is 865 cm⁻¹."]}, "run_times": {"this_calculation": ["Our DFT code, r²SCAN0 DFPT Γ-point phonons with their ground state (12 atoms, 32 k-points): 4.6 min on 16 vCPUs (AMD EPYC).", "Our DFT code, r²SCAN DFPT Γ-point phonons with their ground state (12 atoms, 32 k-points): 1.8 min on 4 vCPUs (AMD EPYC).", "Our DFT code, r²SCAN DFPT Γ-point phonons with their ground state (12 atoms, 75 k-points): 59 s on 16 vCPUs (AMD EPYC).", "Our DFT code, r²SCAN0 single point (12 atoms, 18 k-points): 26 s on 16 vCPUs (Intel Xeon).", "Our DFT code, r²SCAN0 DFPT permittivity and Born charges with their ground state (12 atoms, 18 k-points): 3.4 min on 16 vCPUs (AMD EPYC).", "Our DFT code, r²SCAN DFPT permittivity and Born charges with their ground state (12 atoms, 18 k-points): 25 s on 4 vCPUs (AMD EPYC).", "Our DFT code, r²SCAN DFPT permittivity and Born charges with their ground state (12 atoms, 75 k-points, 144-point k-mesh for the field's response in a reduced basis): 37 s on 16 vCPUs (AMD EPYC).", "Together these used 2.8 vCPU-hours."]}}